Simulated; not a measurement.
{"formula": "VMoO2", "space_group": "Pc", "property": "electronic permittivity and Born charges", "method": {"name": "HSE06 perturbation theory, with the ions held, on the structure from r²SCAN+U (U = 1 eV on V and 2.7 eV on Mo)", "program": "our DFT code", "known_error": "In our tests of HSE06 on 15 magnetic insulators, beside four in which it gave no value or didn't finish, the electronic permittivity was typically 6% from the measured one, and no crystal's mean error was much over 10%, except in two compounds of Eu, whose values were 20 and 51% too high, but no tested crystal had a moment on a 4d or 5d metal."}, "notes": ["The remaining notes are on the crystal's structure and ground state.", "In r²SCAN+U, our DFT code puts Mo₂O₃, of which our lists have no measured sample, 0.2 eV per Mo below a mixture of Mo and MoO₂, with the metal at its fitted energy. VASP, whose U acts on other orbitals, puts it 0.1 eV above. So the energy of a reaction in which trivalent Mo changes its valence is unsure by a few tenths of an eV per Mo, which can bear on the energy above the hull.", "The gap in r²SCAN+U may be too narrow, but a U on Mo or W can also open a gap in a crystal that is really a metal.", "r²SCAN+U can choose the wrong magnetic order, or give one to a crystal that really has none.", "With a U, an order of the d orbitals can distort a crystal far more than it really does."], "caution": "Some of these results are doubtful; see the notes after them.", "values": {"electronic_permittivity": null, "refractive_index": null, "principal_refractive_indices": null, "birefringence": null, "reflectance_below_the_gap": null, "electronic_polarisability_Å3_per_formula_unit": null, "electronic_permittivity_tensor": null, "born_charges_e": null}, "structure": {"cell": {"a": 6.547, "b": 3.053, "c": 5.258, "beta": 106.36}, "sites": [["V", "2a", 0, 0.2474, 0], ["Mo", "2a", 0.4992, 0.2992, 0.5022], ["O", "2a", 0.162, 0.2367, 0.3845], ["O", "2a", 0.837, 0.2738, 0.6134]], "relaxed_in": "r²SCAN+U (U = 1 eV on V and 2.7 eV on Mo)", "starting_structure": "a calculated one from the Alexandria database"}, "ground_state": {"method": "r²SCAN+U", "program": "our DFT code", "energy_above_hull_meV_per_atom": 243, "magnetic_order": "antiferromagnetic"}, "notes_on_the_results": {"notes": ["No permittivity is given. In HSE06 this magnet came out with no gap, or almost none. Its states weren't searched in that functional, so that needn't be the lowest.", "The remaining notes are on the crystal's structure and ground state.", "The crystal's relaxation began in space group R-3m with 4 atoms in the primitive cell, and didn't keep that symmetry.", "The lowest calculated mixture of competing phases rests on the fitted energy of Mo, with which that metal's compounds are usually off by 0.1 eV for each of its atoms, and seldom by over 0.3. Alloys and other metal-rich compounds of Mo are left out in r²SCAN+U, and one of them might lower the mixture.", "A U works against bonds between atoms of Mo or W, and favours moments in their place: in our tests with r²SCAN, it removed the pairs of MoO₂'s measured structure, and took the real La₂Mo₂O₇ from 9 to 67 meV per atom above the hull. Here such atoms have moments and lie near enough to bond, so those moments, the structure and any gap may be false, and the crystal may seem more stable than it is."]}, "run_times": {"this_property": ["Our DFT code, HSE06 single point (16 atoms, 48 k-points, spin-polarised): 12 min on 16 vCPUs (AMD EPYC)."]}}